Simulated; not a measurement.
{"material": "amorphous Al₂O₃", "defect": "interstitial Co", "method": "These results are calculated by density functional theory, in the hybrid HSE06 unless a key names another functional. The film is modelled by 6 periodic cells, with no surface, which were chosen from 8 for a low energy and a wide gap. First the learned potential PET-MAD-S 1.6 quenched them from the melt at about 60 K/ps, with springs to keep hot anions from pairing. r²SCAN then aged each by keeping whichever of over 100 local disturbances lowered it, and r²SCAN+rVV10 relaxed it to zero stress. Plain r²SCAN then relaxed its atoms once more. Each site is a random hollow of a cell. The film only relaxes about the defect, and isn't melted or annealed with it, so an impurity that was there during growth may be bonded otherwise. The search can move the defect by a bond or more, and to another place at each charge. Our plane-wave PAW DFT code relaxed each charge at fixed volume and spin, first in r²SCAN (500 eV) from distorted starts and from the neighbouring charges' structures, and then in HSE06 (450 eV) from the best of those, at the k-point (¼, ¼, ¼), with Γ too for the band edges. Spin–orbit coupling and zero-point motion are left out. Charged cells have Kumagai and Oba's correction, and vertical levels that of Gake et al., both in our own code, with the film's dielectric constants from perturbation theory in r²SCAN, at Γ in one to three of its cells.", "known_error": "In our tests, mostly on vacancies, H and main-group guests in oxides and nitrides, a site's thermodynamic level in HSE06 moved by 0.05 eV in VASP at the same structures (root mean square), by 0.2 in a cell four times as large, and by 0.2 with 60% more starts, which moved a mean of six sites by 0.1. Most hardly moved, and a few by 1 eV or more. Those starts moved HSE06's vertical levels by 0.4 eV, and formation energies in both HSE06 and r²SCAN by 0.2, apart from two sites in Si₃N₄. Where we compared them, HSE06's gaps of such cells lay from about 1.5 eV under measured ones (SiO₂ and AlN) to about 1 over (Nb₂O₅), so whether a level near an edge is in a real film's gap isn't settled.", "check_against_measurements": "In HSE06, eleven vertical levels in amorphous oxides were 0.9 eV from measured absorption, photoemission and detrapping energies (root mean square), which misses our bar of 0.6, though an absorption also has the attraction that these leave out. The error in a change was 1.2 eV, against 2.1 for predicting none. HSE06's thermodynamic levels in two silicate glasses failed against redox potentials in melts: under 80% of pairs were in order, and changes were worse than predicting none. A melt compensates each charge and these cells don't, and the errors follow the defect's charge, by about 1 eV for each unit.", "definitions": "A level is the Fermi level at which two relaxed charges are equal in energy, whatever barrier lies between them. A vertical level keeps the atoms of its first charge, and has no attraction between electron and hole. Each method's edges are its own highest filled and lowest empty levels of the same cell with nothing added. They can be tail states, and they and the film's own traps can lie on the miscoordinated atoms that a fast quench leaves. U is the level at which a charge gains an electron less that at which it loses one. It is given only at sites where every carrier is on or beside the defect, and the spin on the Co changes in both steps with no bond between anions made or broken, so its mean needn't be the difference of the mean levels. A carrier counts as spread if under about half of it lies in a sphere of 15 atoms' volume. So small a cell can't hold a shallow, hydrogen-like state. A state with no unpaired electron is spin-restricted. Each method has its own state of each charge, which is the lowest that it found, except that one with a spread carrier has to be 0.7 eV lower to count, and one with a carrier trapped elsewhere 0.5 eV. Charges that weren't tried can be lower, as the film itself can trap further carriers. A bond is any contact within 0.45 Å of the covalent radii's sum that no third atom bridges at over 80°. Formation energies have the Fermi level at the method's own valence edge, and exchange atoms with fcc Co. They leave out what the glass itself gained, where undoing the defect shows a gain. If the Co held all the change, its formal valence would be the charge. An atom's spin or share is that in its Voronoi cell.", "charges_tried": ["+3", "+2", "+1", "0"], "charges_left_out_as_too_large_for_the_cell": ["+4"], "site": "2 of 6", "place_angstrom": [5.07, 9.15, 2.65], "the_host_cells_atoms_by_number_of_bonds_in_r2scan": {"Al": {"4": 15, "5": 23, "6": 6}, "O": {"3": 53, "4": 13}}, "structure_before_relaxing_made_from_the_r2scan_host": {"lattice_angstrom": [[10.613, 0.201, -0.081], [0.205, 10.437, 0.081], [-0.082, 0.079, 10.507]], "positions_angstrom": {"Al1": [0.09, 1.56, 0.84], "Al2": [10.36, 4.73, 2.03], "Al3": [6.08, 9.12, 5.41], "Al4": [9.08, 7.19, 0.72], "Al5": [10.92, 10.19, 6.19], "Al6": [1.1, 4.56, 4.69], "Al7": [6.62, 8.23, 0.24], "Al8": [9.06, 8.56, 5.36], "Al9": [1.17, 6.33, 0.69], "Al10": [4.14, 3.89, 6.07], "Al11": [7.08, 5.2, 1.77], "Al12": [8.58, 2.74, 2.85], "Al13": [2.58, 0.48, 10.49], "Al14": [9.51, 4.34, 10.03], "Al15": [2.22, 7.5, 3.26], "Al16": [2.23, 0.08, 2.8], "Al17": [2.49, 2.92, 2.47], "Al18": [5.13, 1.25, 6.06], "Al19": [7.21, 7.86, 8.08], "Al20": [0.53, 5.56, 7.91], "Al21": [8.42, 10.6, 7.16], "Al22": [1.73, 3.21, 9.79], "Al23": [7.7, 0.56, 4.2], "Al24": [4.94, 3.39, 0.65], "Al25": [4.23, 6.46, 1.15], "Al26": [4.42, 6.78, 4.52], "Al27": [8.57, 10.39, 1.24], "Al28": [3.4, 0.84, 7.99], "Al29": [3.11, 9.39, 5.75], "Al30": [7.22, 7.48, 3.51], "Al31": [3.38, 5.25, 9.05], "Al32": [4.31, 8.61, 8.99], "Al33": [5.32, 0.55, 1.58], "Al34": [9.28, 2.84, 5.79], "Al35": [1.35, 7.0, 5.89], "Al36": [0.6, 8.96, 0.97], "Al37": [8.89, 1.88, 8.99], "Al38": [0.77, 8.59, 8.83], "Al39": [8.07, 4.79, 7.88], "Al40": [5.87, 0.5, 9.29], "Al41": [1.98, 2.05, 5.36], "Al42": [5.67, 2.74, 3.42], "Al43": [5.21, 6.2, 7.2], "Al44": [8.29, 5.3, 4.63], "O45": [8.32, 8.74, 7.01], "O46": [2.55, 9.13, 3.89], "O47": [5.61, 7.96, 4.1], "O48": [4.9, 7.86, 0.37], "O49": [7.68, 9.16, 4.2], "O50": [2.32, 1.61, 3.64], "O51": [1.3, 4.11, 2.92], "O52": [4.42, 4.56, 7.69], "O53": [2.65, 3.84, 5.13], "O54": [8.09, 3.51, 9.12], "O55": [4.93, 5.49, 5.53], "O56": [3.56, 0.18, 1.6], "O57": [6.92, 5.65, 3.52], "O58": [7.93, 7.68, 9.81], "O59": [6.89, 6.04, 7.9], "O60": [4.64, 10.19, 5.4], "O61": [0.76, 0.08, 1.77], "O62": [8.58, 7.0, 4.72], "O63": [9.1, 1.82, 7.19], "O64": [3.36, 1.94, 6.51], "O65": [9.35, 4.43, 3.54], "O66": [6.83, 9.94, 0.89], "O67": [7.57, 0.63, 8.7], "O68": [8.4, 4.39, 6.17], "O69": [5.33, 2.82, 5.15], "O70": [6.1, 9.01, 8.99], "O71": [10.71, 7.76, 10.08], "O72": [4.14, 6.87, 8.51], "O73": [3.13, 7.54, 5.64], "O74": [3.75, 6.57, 2.88], "O75": [10.49, 2.8, 9.6], "O76": [10.85, 8.54, 5.49], "O77": [1.85, 2.16, 0.93], "O78": [9.48, 8.92, 1.32], "O79": [8.15, 2.31, 4.53], "O80": [1.4, 6.33, 4.22], "O81": [1.78, 4.55, 8.55], "O82": [2.77, 6.14, 10.64], "O83": [0.5, 5.4, 6.19], "O84": [0.35, 2.83, 5.37], "O85": [1.73, 7.82, 1.67], "O86": [5.88, 7.9, 6.69], "O87": [1.59, 0.27, 5.76], "O88": [7.36, 7.29, 1.71], "O89": [10.36, 6.49, 1.81], "O90": [0.6, 4.6, 0.35], "O91": [8.48, 0.91, 2.59], "O92": [5.16, 1.19, 7.84], "O93": [9.6, 5.42, 8.55], "O94": [9.32, 0.88, 0.03], "O95": [9.36, 10.47, 5.44], "O96": [4.26, 3.12, 2.33], "O97": [1.21, 7.22, 7.77], "O98": [6.96, 3.41, 2.33], "O99": [9.81, 3.02, 1.61], "O100": [6.74, 0.37, 5.86], "O101": [2.28, 1.61, 9.1], "O102": [5.49, 5.13, 0.93], "O103": [5.94, 1.0, 3.18], "O104": [5.6, 1.76, 0.26], "O105": [8.56, 5.19, 0.74], "O106": [3.3, 9.5, 7.62], "O107": [3.5, 3.78, 10.14], "O108": [4.25, 10.33, 9.73], "O109": [1.6, 9.6, 10.1], "O110": [10.49, 9.99, 7.86], "Co111": [5.07, 9.15, 2.65]}}, "gap_in_hse06_ev": 5.55, "gap_in_r2scan_ev": 4.45, "levels": [{"charges": "+3/+2", "above_valence_edge_in_hse06_ev": 0.15, "below_conduction_edge_in_hse06_ev": 5.4, "above_valence_edge_in_r2scan_ev": -0.19}, {"charges": "+2/+1", "above_valence_edge_in_hse06_ev": 2.64, "below_conduction_edge_in_hse06_ev": 2.91, "above_valence_edge_in_r2scan_ev": 1.58}, {"charges": "+1/0", "above_valence_edge_in_hse06_ev": 4.63, "below_conduction_edge_in_hse06_ev": 0.92, "above_valence_edge_in_r2scan_ev": 3.6}], "vertical_levels": [{"from_charge": "+3", "to_charge": "+2", "above_valence_edge_in_hse06_ev": 1.84, "below_conduction_edge_in_hse06_ev": 3.71}, {"from_charge": "+2", "to_charge": "+1", "above_valence_edge_in_hse06_ev": 4.0, "below_conduction_edge_in_hse06_ev": 1.55}, {"from_charge": "+1", "to_charge": "+2", "above_valence_edge_in_hse06_ev": 1.15, "below_conduction_edge_in_hse06_ev": 4.4}, {"from_charge": "0", "to_charge": "+1", "above_valence_edge_in_hse06_ev": 2.96, "below_conduction_edge_in_hse06_ev": 2.59}], "u_by_charge_in_hse06_ev": {"+2": 2.49, "+1": 1.99}, "states_in_hse06": [{"charge": "+3", "unpaired_electrons": 2, "carriers": "on or beside the defect", "lowest_of_the_charges_tried_at_fermi_levels": "below 0.15 eV", "formation_energy_in_r2scan_ev": -1.27, "correction_included_in_hse06_ev": 2.45, "bonds_of_the_added_Co": "O at 1.83, O at 1.84, O at 1.90, O at 1.97, O at 2.04 Å", "atoms_with_most_spin": [{"atom": "Co111", "spin": 1.88}], "other_minima": [{"uncorrected_energy_over_this_in_hse06_ev": 0.01, "unpaired_electrons": 4, "carriers": "some trapped elsewhere in the film"}], "unpaired_electrons_tried_in_either_method": [0, 2, 4], "starts": {"HSE06": 2, "r²SCAN": 25}, "largest_force_ev_per_angstrom": 0.014, "relaxed_positions_of_atoms_that_moved_over_0.15_angstrom": {"Al2": [10.53, 4.74, 2.07], "Al3": [5.94, 9.1, 5.36], "Al5": [10.82, 10.08, 6.0], "Al7": [6.64, 8.2, 0.39], "Al8": [8.86, 8.54, 5.43], "Al9": [1.3, 6.33, 0.44], "Al10": [4.12, 4.07, 5.95], "Al12": [8.54, 2.51, 2.75], "Al15": [1.66, 7.13, 2.92], "Al16": [1.77, 0.05, 3.27], "Al19": [7.27, 7.87, 8.24], "Al21": [8.25, 10.67, 7.15], "Al25": [4.32, 6.21, 1.07], "Al26": [3.9, 6.87, 4.49], "Al30": [7.05, 7.33, 3.62], "Al32": [4.45, 8.64, 8.42], "Al44": [8.44, 5.29, 4.7], "O45": [8.23, 8.82, 7.11], "O46": [2.58, 8.83, 3.47], "O47": [5.38, 7.85, 4.1], "O48": [4.96, 7.84, 0.9], "O49": [7.47, 9.11, 4.27], "O51": [1.5, 4.11, 2.9], "O53": [2.54, 3.82, 5.28], "O55": [4.71, 5.68, 5.47], "O56": [3.66, -0.07, 1.6], "O57": [7.04, 5.46, 3.56], "O59": [6.92, 6.14, 7.78], "O60": [4.56, 10.2, 5.24], "O61": [0.65, 0.07, 1.92], "O62": [8.29, 6.99, 4.94], "O64": [3.18, 1.64, 6.42], "O65": [9.82, 4.81, 3.76], "O66": [6.86, 9.87, 1.04], "O70": [6.09, 8.92, 9.17], "O73": [2.97, 7.77, 5.75], "O74": [3.58, 6.64, 2.67], "O76": [10.67, 8.43, 5.33], "O80": [1.78, 6.24, 4.37], "O82": [2.88, 6.1, 10.52], "O85": [1.93, 7.92, 1.36], "O86": [5.6, 8.14, 6.86], "O87": [1.43, 0.03, 5.16], "O88": [7.43, 7.2, 1.82], "O89": [10.85, 6.58, 1.95], "O91": [8.48, 0.76, 2.65], "O98": [7.06, 3.35, 2.21], "O99": [9.92, 3.0, 1.81], "O102": [5.66, 5.06, 0.86], "O105": [8.86, 5.28, 0.93], "O106": [3.14, 9.59, 7.59], "O109": [1.47, 9.78, 10.08], "O110": [10.67, 10.01, 7.69], "Co111": [3.75, 8.52, 2.09]}}, {"charge": "+2", "unpaired_electrons": 3, "carriers": "on or beside the defect", "lowest_of_the_charges_tried_at_fermi_levels": "above 0.15 eV and below 2.64 eV", "formation_energy_in_r2scan_ev": -1.46, "correction_included_in_hse06_ev": 1.36, "bonds_of_the_added_Co": "O at 1.94, O at 2.04, O at 2.07, O at 2.12, O at 2.27 Å", "atoms_with_most_spin": [{"atom": "Co111", "spin": 2.72}], "unpaired_electrons_tried_in_either_method": [1, 3], "starts": {"HSE06": 1, "r²SCAN": 14}, "largest_force_ev_per_angstrom": 0.013, "relaxed_positions_of_atoms_that_moved_over_0.15_angstrom": {"Al15": [2.07, 7.45, 3.25], "Al19": [7.3, 7.85, 8.23], "Al26": [4.3, 6.76, 4.62], "Al32": [4.46, 8.65, 8.37], "Al33": [5.41, 0.67, 1.55], "O46": [2.7, 9.14, 3.68], "O48": [5.03, 7.88, 0.98], "O70": [6.11, 8.92, 9.11], "O73": [3.01, 7.62, 5.56], "O86": [5.59, 8.06, 6.83], "O87": [1.52, 0.26, 5.56], "O106": [3.23, 9.59, 7.44], "O108": [4.24, 10.23, 9.59], "Co111": [4.42, 8.73, 2.62]}}, {"charge": "+1", "unpaired_electrons": 2, "carriers": "on or beside the defect", "lowest_of_the_charges_tried_at_fermi_levels": "above 2.64 eV and below 4.63 eV", "formation_energy_in_r2scan_ev": 0.12, "correction_included_in_hse06_ev": 0.44, "bonds_of_the_added_Co": "O at 2.00, O at 2.11, O at 2.15, O at 2.23, Al at 2.47 Å", "atoms_with_most_spin": [{"atom": "Co111", "spin": 2.0}], "unpaired_electrons_tried_in_either_method": [0, 2, 4], "starts": {"HSE06": 1, "r²SCAN": 14}, "largest_force_ev_per_angstrom": 0.015, "relaxed_positions_of_atoms_that_moved_over_0.15_angstrom": {"Al13": [2.62, 0.34, 10.37], "Al16": [2.16, 0.18, 2.72], "Al19": [7.29, 7.85, 8.22], "Al29": [3.07, 9.46, 5.6], "Al32": [4.47, 8.64, 8.38], "O46": [2.67, 9.18, 3.73], "O48": [5.05, 7.87, 0.96], "O86": [5.61, 8.06, 6.85], "O87": [1.52, 0.28, 5.61], "O106": [3.24, 9.58, 7.42], "O108": [4.23, 10.18, 9.57], "Co111": [4.57, 8.91, 2.61]}}, {"charge": "0", "unpaired_electrons": 1, "carriers": "on or beside the defect", "lowest_of_the_charges_tried_at_fermi_levels": "above 4.63 eV", "formation_energy_in_r2scan_ev": 3.72, "bonds_of_the_added_Co": "O at 1.98, O at 2.03, Al at 2.42 Å", "atoms_with_most_spin": [{"atom": "Co111", "spin": 1.5}, {"atom": "Al33", "spin": -0.24, "from_the_added_atom_angstrom": 2.4, "bonds": "O at 1.81, O at 1.90, O at 1.92, O at 1.93, Co at 2.42 Å"}], "other_minima": [{"uncorrected_energy_over_this_in_hse06_ev": 0.32, "unpaired_electrons": 3}], "unpaired_electrons_tried_in_either_method": [1, 3], "starts": {"HSE06": 3, "r²SCAN": 13}, "largest_force_ev_per_angstrom": 0.015, "relaxed_positions_of_atoms_that_moved_over_0.15_angstrom": {"Al13": [2.63, 0.29, 10.39], "Al25": [4.27, 6.32, 1.22], "Al29": [3.07, 9.46, 5.63], "Al32": [4.47, 8.63, 8.42], "Al33": [5.37, 0.34, 1.7], "O47": [5.59, 7.89, 4.29], "O48": [5.06, 7.78, 0.75], "O66": [6.97, 9.99, 0.71], "O86": [5.61, 8.03, 6.89], "O88": [7.51, 7.25, 1.74], "O104": [5.53, 1.64, 0.32], "O106": [3.24, 9.56, 7.45], "O108": [4.24, 10.14, 9.58], "Co111": [4.84, 8.6, 2.54]}}]}